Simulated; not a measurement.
{"formula": "AcMnO4", "space_group": "I4_1/amd", "property": "band gap", "method": {"name": "HSE06, without phonons or spin–orbit coupling, but for the values that name the coupling", "program": "dft", "known_error": "In our tests on 44 magnetic insulators of 3d metals, HSE06 missed the measured gap, mostly an edge of absorption, by 0.7 eV on average, and was usually too wide."}, "notes": ["HSE06's band edges were sought on its k-mesh, at points where the ground state's bands lie at or near their edges, and where its own levels pointed to a narrower gap. So a place that symmetry doesn't fix is usually taken from those bands, and is only rough.", "Excitations within a partly filled d shell can absorb light far below this gap.", "That is with the moments along c, and is only an estimate, since a magnet's band edges may be other states in the two methods.", "Coordinates of k are in the reciprocal axes of the conventional cell.", "The remaining notes are on the crystal's structure and ground state.", "r²SCAN+U can choose the wrong magnetic order, or give one to a crystal that really has none."], "structure": {"origin_choice": 2, "cell": {"a": 7.6, "c": 6.658}, "sites": [["Mn", "4a", 0, 0.75, 0.125], ["Ac", "4b", 0, 0.25, 0.375], ["O", "16h", 0, 0.0775, 0.7141]], "relaxed_in": "r²SCAN+U (U = 1.7 eV on Mn)", "starting_structure": "a calculated one from the Alexandria database"}, "values": {"band_gap_eV": 3.03, "gap_type": "indirect", "valence_top_at": "zone-boundary point k = (0.5, 0.5, 0.5)", "conduction_bottom_at": "near k = (0, 0, 0.58)", "least_direct_gap_eV": 3.13, "least_direct_gap_at": "near k = (0.23, 0.23, 0.51)", "band_gap_with_spin_orbit_eV": 2.99, "sizes_of_the_largest_moments_within_atomic_spheres_μB": {"Mn": 1.55}}, "ground_state": {"method": "r²SCAN+U", "program": "dft", "energy_above_hull_meV_per_atom": 78, "band_gap_eV": 1.68, "band_gap_with_spin_orbit_eV": 1.64, "magnetic_order": "antiferromagnetic"}, "notes_on_the_results": {"notes": ["The gap with spin–orbit coupling is HSE06's, less the 0.04 eV that the coupling takes from the gap in r²SCAN+U on this structure."]}, "run_times": {"this_property": ["HSE06 single point with band energies (12 atoms, 32 k-points, bands at 2 k-points, spin-polarised): 37 s on 16 vCPUs (Intel Xeon)."]}}